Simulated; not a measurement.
{"material": "amorphous SiO₂/largely crystalline HfO₂ with an oxide layer of 50% Ba and 50% Sr", "family": "dipole layers between amorphous silica and largely crystalline hafnia", "design": {"dopant": "Ba", "codopant": "Sr", "share": 50}, "added_cations_1e14_per_cm2": {"Ba": 3.63, "Sr": 3.63}, "method": "Learned potentials made this structure. NEP89 quenched the two films, and PET-MAD relaxed them, and then, with every mass set to 25 u, melted the middle of the stack at 5000 K, held it at 3200 K for 4.5 ps, cooled it to 1400 K in 9 ps and then to 100 K, and relaxed it. r²SCAN at 500 eV (PAW, Γ point, dipole correction) then relaxed it for up to 12 steps, towards 0.12 eV/Å. Atoms tagged 0 stayed where the potentials put them, and those tagged 2 moved as one body. The undoped stacks' and crystalline oxides' values were calculated beforehand in the DFT code, with the same PAW files. A threshold shift is the vacuum step of a blank, which is the same stack with a layer of HfO₂, less this stack's.", "check_against_measurements": "This method missed its check: for six elements, differences between mean shifts were 0.32 V off, where 0.25 was allowed and predicting no change gives 0.44. That supports a large change's direction, and not its size. The other quantities are unchecked. No measured shift was compared for Ba. Measured with Sr alone, in other stacks: the most negative of five caps of unknown dose (Kirsch et al., Applied Physics Letters, 2008), whose shifts were 0.25 to 0.6 V in size (Sivasubramani et al., VLSI Symposium 2007).", "limits": "There is no silicon channel, gate metal or fixed charge, and the layer was put at the interface by hand. The potentials have no explicit long-range electrostatics. PET-MAD's energies favour large dipoles more than r²SCAN's do, so it probably exaggerates differences between layers. The slab's free faces can set its gap. The melt's height is fixed by an assumed volume for each oxide, which the added thickness mostly repeats.", "note": "This is one small glass. Its step scatters from glass to glass by 0.6 to 1.2 V, depending on the layer, so only the mean of many is a prediction. A state's shares are as the DFT code divides it among the atoms, and another division would give other shares.", "zero_of_the_shifts": "The blank only adds HfO₂ to HfO₂, which should shift nothing, yet its vacuum step lies 0.26 ± 0.05 V from that of the stack with no layer, for an unknown cause. So the zero of these shifts is unsure by about that much, and those from the blank were mostly more negative than the measured ones.", "threshold_shift_of_all_cells_V": {"mean": -1.174, "standard_error": 0.09, "cells": 127, "mean_from_the_stack_with_no_layer": -0.912}, "r2SCAN": {"vacuum_step_hafnia_less_silica_eV": 1.032, "slab_gap_eV": 3.064, "highest_filled_state_shares": {"O": 0.95, "Si": 0.0, "Hf": 0.04, "Sr": 0.0, "Ba": 0.0}, "lowest_empty_state_shares": {"O": 0.7, "Si": 0.22, "Hf": 0.01, "Sr": 0.02, "Ba": 0.05}, "threshold_shift_V": -2.455, "largest_force_left_eV_per_angstrom": 0.57, "dopants": {"Ba": {"effective_coordination_number": 4.85, "oxygen_bond_angstrom": 2.711, "share_of_its_oxygens_on_Si": 0.67, "share_of_its_oxygens_on_Hf": 0.38}, "Sr": {"effective_coordination_number": 5.65, "oxygen_bond_angstrom": 2.527, "share_of_its_oxygens_on_Si": 0.5, "share_of_its_oxygens_on_Hf": 0.5}}, "Si_O_Si_bridges": 43, "oxygens_on_one_Si": 10, "O_O_bonds": 0}, "structure_from_the_learned_potentials": {"cell_angstrom": [10.5, 10.5, 29.0], "elements": "O O Si O O O O O O Si Si O Si Si Si O O O Si O O O Si O O O Si Si O O Si O O O Si O Si O O Si O O O O O Si O Si O Si Si O O Si Si Si O O O O O Si O O O O Si Si O O O O Hf Hf O Hf O O Hf O Hf O O Hf Hf O Hf O Hf O O O O O O Hf O O O O O Hf O Hf O O Hf Hf O O Hf O O O O O O O O O Hf O O O O Hf O O Hf Hf Hf O O Hf O Hf Hf O O O O O Hf O Sr O Ba Ba O Sr Sr Ba Ba O O O O O Sr O", "tags": "1000010001111101010001000001111010010001110111011001110010010001001010101112121211112221212222111111221111212121222121221211221211112222222211221111111111111111", "positions_angstrom": [[5.549, 4.426, 10.018], [2.27, 1.735, 8.229], [4.449, 5.534, 6.031], [8.019, 7.15, 5.039], [8.524, 3.012, 6.263], [8.24, 5.14, 10.275], [5.318, 6.712, 5.29], [0.569, 9.319, 8.479], [6.514, 10.289, 7.529], [2.672, 0.741, 9.451], [1.62, 7.613, 12.231], [5.958, 8.646, 9.638], [8.877, 0.791, 13.407], [1.115, 0.158, 11.955], [6.81, 8.898, 8.346], [8.657, 2.44, 13.687], [5.598, 1.404, 5.666], [8.365, 9.039, 8.995], [6.651, 0.181, 5.931], [6.735, 7.722, 7.236], [9.37, 0.597, 7.682], [2.447, 0.689, 12.697], [8.494, 4.187, 7.376], [1.124, 5.967, 8.154], [9.398, 8.479, 6.73], [2.342, 7.92, 7.008], [1.857, 1.486, 6.641], [9.496, 4.104, 9.972], [3.835, 1.186, 10.502], [4.796, 2.905, 18.211], [8.091, 2.579, 12.124], [7.057, 4.287, 8.076], [1.979, 4.987, 14.54], [2.818, 5.676, 5.937], [5.484, 4.293, 8.421], [8.514, 10.128, 14.376], [4.62, 2.615, 6.164], [8.17, 0.663, 5.494], [8.886, 5.684, 6.96], [4.407, 8.84, 13.531], [0.934, 9.074, 12.173], [6.168, 6.267, 11.628], [1.88, 10.378, 6.409], [0.674, 6.613, 13.028], [0.346, 4.847, 10.382], [1.569, 5.694, 9.74], [4.791, 5.529, 7.626], [0.728, 6.044, 14.649], [4.639, 9.758, 12.13], [1.972, 9.331, 7.642], [1.638, 6.504, 6.688], [9.208, 2.877, 10.99], [10.368, 0.77, 12.75], [6.776, 4.961, 10.988], [9.27, 1.555, 6.359], [6.573, 7.714, 5.617], [1.71, 7.141, 10.64], [0.367, 1.914, 6.082], [4.869, 4.063, 5.431], [7.82, 0.942, 12.07], [4.868, 2.918, 7.765], [9.285, 6.987, 6.077], [3.149, 9.836, 8.634], [6.945, 3.713, 12.068], [9.59, 3.572, 8.404], [6.321, 9.27, 5.144], [3.984, 0.763, 12.096], [9.541, 9.507, 7.986], [1.336, 0.537, 10.392], [3.066, 2.214, 5.844], [2.992, 5.072, 9.975], [0.346, 6.641, 5.686], [4.834, 4.251, 19.818], [6.559, 1.687, 18.501], [8.355, 0.423, 18.264], [3.091, 0.711, 22.424], [6.58, 0.466, 20.22], [8.341, 9.803, 21.945], [4.856, 9.567, 19.849], [6.59, 7.398, 23.959], [10.07, 1.738, 18.728], [6.361, 1.41, 16.282], [10.078, 5.621, 20.183], [4.703, 1.684, 15.238], [10.091, 5.959, 22.435], [3.087, 4.585, 23.909], [8.344, 3.294, 23.532], [4.787, 5.646, 18.3], [4.842, 8.546, 23.529], [7.952, 5.568, 18.123], [1.342, 7.075, 22.143], [4.84, 1.83, 22.138], [4.841, 7.077, 22.141], [3.089, 9.835, 23.892], [10.062, 8.495, 19.694], [8.339, 9.499, 19.731], [1.052, 7.348, 15.549], [1.237, 0.426, 18.282], [7.86, 8.275, 17.946], [1.765, 8.332, 18.12], [10.089, 7.397, 23.958], [3.091, 5.958, 22.435], [3.078, 0.449, 20.236], [1.295, 4.376, 19.806], [4.839, 0.382, 18.322], [10.067, 0.461, 20.302], [6.59, 5.961, 22.432], [3.076, 1.673, 18.574], [10.095, 2.144, 23.952], [3.118, 1.652, 16.407], [8.341, 8.549, 23.53], [6.595, 8.398, 20.173], [8.346, 4.553, 21.952], [1.345, 1.829, 22.133], [1.336, 9.8, 21.945], [6.622, 3.175, 19.934], [6.593, 9.841, 23.901], [3.128, 8.42, 20.236], [4.846, 9.802, 21.946], [10.096, 4.587, 23.91], [1.311, 9.5, 19.777], [3.091, 2.141, 23.959], [6.583, 5.679, 20.33], [10.052, 3.146, 20.114], [4.836, 4.551, 21.953], [4.84, 3.294, 23.534], [4.802, 3.61, 15.068], [6.591, 4.588, 23.903], [3.157, 7.017, 18.786], [6.515, 6.952, 18.734], [8.361, 4.378, 19.753], [3.112, 5.696, 20.358], [8.34, 7.078, 22.141], [10.093, 0.71, 22.426], [6.591, 2.147, 23.955], [1.341, 8.544, 23.53], [6.591, 0.712, 22.427], [3.093, 7.395, 23.961], [10.09, 9.839, 23.9], [8.342, 1.829, 22.139], [4.86, 8.159, 18.24], [3.063, 3.184, 19.995], [1.344, 3.293, 23.531], [1.341, 4.549, 21.95], [2.908, 4.231, 16.568], [3.168, 7.79, 12.874], [3.839, 4.451, 12.878], [1.717, 9.712, 15.928], [4.057, 9.906, 14.709], [6.84, 9.485, 16.099], [10.146, 6.91, 17.723], [7.774, 4.151, 15.806], [7.379, 8.59, 11.888], [1.268, 2.929, 18.222], [5.761, 8.098, 13.896], [8.425, 2.925, 18.104], [4.714, 1.8, 13.056], [9.838, 5.405, 15.174], [4.273, 7.168, 10.088], [1.727, 5.603, 18.227]]}, "structure_after_r2SCAN": {"cell_angstrom": [10.5, 10.5, 29.0], "elements": "O O Si O O O O O O Si Si O Si Si Si O O O Si O O O Si O O O Si Si O O Si O O O Si O Si O O Si O O O O O Si O Si O Si Si O O Si Si Si O O O O O Si O O O O Si Si O O O O Hf Hf O Hf O O Hf O Hf O O Hf Hf O Hf O Hf O O O O O O Hf O O O O O Hf O Hf O O Hf Hf O O Hf O O O O O O O O O Hf O O O O Hf O O Hf Hf Hf O O Hf O Hf Hf O O O O O Hf O Sr O Ba Ba O Sr Sr Ba Ba O O O O O Sr O", "tags": "1000010001111101010001000001111010010001110111011001110010010001001010101112121211112221212222111111221111212121222121221211221211112222222211221111111111111111", "positions_angstrom": [[5.529, 4.378, 10.009], [2.27, 1.735, 8.229], [4.449, 5.534, 6.031], [8.019, 7.15, 5.039], [8.524, 3.012, 6.263], [8.244, 5.026, 10.321], [5.318, 6.712, 5.29], [0.569, 9.319, 8.479], [6.514, 10.289, 7.529], [2.714, 0.739, 9.423], [1.485, 7.584, 12.058], [5.998, 8.551, 9.642], [8.95, 0.566, 13.278], [1.238, 0.24, 11.95], [6.81, 8.898, 8.346], [8.565, 2.158, 13.62], [5.598, 1.404, 5.666], [8.371, 9.033, 8.979], [6.651, 0.181, 5.931], [6.735, 7.722, 7.236], [9.37, 0.597, 7.682], [2.559, 0.911, 12.603], [8.494, 4.187, 7.376], [1.124, 5.967, 8.154], [9.398, 8.479, 6.73], [2.342, 7.92, 7.008], [1.857, 1.486, 6.641], [9.528, 4.048, 9.994], [3.93, 1.174, 10.403], [4.156, 2.547, 17.598], [8.156, 2.332, 12.014], [7.057, 4.287, 8.076], [1.073, 4.681, 13.815], [2.818, 5.676, 5.937], [5.484, 4.293, 8.421], [8.649, 9.82, 14.167], [4.62, 2.615, 6.164], [8.17, 0.663, 5.494], [8.886, 5.684, 6.96], [4.154, 8.614, 13.309], [1.155, 9.152, 12.109], [6.218, 6.008, 11.772], [1.88, 10.378, 6.409], [0.176, 6.808, 12.549], [0.401, 4.794, 10.354], [1.584, 5.696, 9.693], [4.791, 5.529, 7.626], [-0.077, 5.843, 13.969], [4.14, 9.433, 11.819], [1.972, 9.331, 7.642], [1.638, 6.504, 6.688], [9.329, 2.786, 10.984], [10.51, 0.751, 12.826], [6.778, 4.742, 11.032], [9.27, 1.555, 6.359], [6.573, 7.714, 5.617], [1.704, 7.164, 10.481], [0.367, 1.914, 6.082], [4.869, 4.063, 5.431], [8.057, 0.681, 11.85], [4.868, 2.918, 7.765], [9.285, 6.987, 6.077], [3.149, 9.836, 8.634], [6.928, 3.358, 11.897], [9.59, 3.572, 8.404], [6.321, 9.27, 5.144], [4.063, 0.568, 11.938], [9.541, 9.507, 7.986], [1.383, 0.612, 10.38], [3.066, 2.214, 5.844], [3.002, 5.067, 9.933], [0.346, 6.641, 5.686], [4.171, 3.901, 19.224], [5.932, 1.358, 17.993], [7.73, 0.05, 17.687], [2.434, 0.329, 21.834], [5.935, 0.085, 19.637], [7.684, 9.42, 21.355], [4.2, 9.211, 19.252], [5.933, 7.016, 23.368], [9.42, 1.376, 18.168], [5.917, 1.233, 15.835], [9.418, 5.255, 19.569], [4.17, 1.386, 14.962], [9.434, 5.576, 21.845], [2.43, 4.202, 23.319], [7.687, 2.912, 22.942], [4.143, 5.293, 17.708], [4.185, 8.163, 22.939], [7.294, 5.205, 17.522], [0.685, 6.692, 21.553], [4.182, 1.447, 21.548], [4.184, 6.695, 21.55], [2.432, 9.453, 23.302], [9.42, 8.132, 19.173], [7.692, 9.129, 19.19], [0.257, 6.894, 15.133], [0.584, 0.064, 17.711], [7.251, 7.908, 17.406], [1.116, 7.967, 17.568], [9.432, 7.015, 23.368], [2.434, 5.576, 21.845], [2.431, 0.066, 19.631], [0.635, 4.001, 19.232], [4.206, 0.039, 17.704], [9.415, 0.086, 19.716], [5.933, 5.579, 21.842], [2.417, 1.315, 17.998], [9.438, 1.762, 23.362], [2.396, 1.314, 15.863], [7.684, 8.166, 22.94], [5.932, 8.03, 19.586], [7.689, 4.171, 21.362], [0.688, 1.446, 21.543], [0.679, 9.418, 21.355], [5.957, 2.83, 19.385], [5.936, 9.458, 23.311], [2.483, 8.041, 19.676], [4.189, 9.419, 21.356], [9.439, 4.204, 23.32], [0.675, 9.14, 19.222], [2.434, 1.759, 23.368], [5.929, 5.322, 19.723], [9.408, 2.771, 19.558], [4.18, 4.168, 21.363], [4.183, 2.912, 22.944], [4.041, 3.291, 14.574], [5.934, 4.205, 23.313], [2.512, 6.648, 18.219], [5.853, 6.603, 18.146], [7.71, 4.018, 19.186], [2.466, 5.312, 19.762], [7.682, 6.695, 21.551], [9.436, 0.327, 21.835], [5.934, 1.765, 23.364], [0.684, 8.162, 22.94], [5.934, 0.33, 21.837], [2.436, 7.012, 23.371], [9.433, 9.456, 23.31], [7.685, 1.446, 21.549], [4.189, 7.806, 17.67], [2.403, 2.815, 19.388], [0.687, 2.911, 22.941], [0.684, 4.167, 21.36], [2.004, 3.865, 15.917], [2.963, 7.43, 12.84], [3.041, 3.951, 12.402], [1.139, 9.32, 15.439], [3.696, 9.641, 14.448], [6.606, 9.359, 15.653], [9.482, 6.589, 17.306], [7.035, 3.846, 15.293], [7.786, 7.972, 12.02], [0.581, 2.584, 17.623], [5.622, 8.068, 13.554], [7.784, 2.579, 17.575], [5.056, 1.287, 12.931], [8.888, 5.343, 14.003], [4.398, 7.102, 10.4], [1.07, 5.236, 17.652]]}, "run_times": ["melt and quench of 2 cells with the learned potential PET-MAD, 64 runs (160 atoms): 2,020 to 5,320 s each on 4 vCPUs (AMD EPYC, Intel Xeon).", "r²SCAN relaxation, 127 runs (160 atoms): 115 to 1,219 s each on 16 vCPUs (AMD EPYC, Intel Xeon).", "HSE06 single point, 4 runs (160 atoms): 393 to 486 s each on 16 vCPUs (AMD EPYC)."]}